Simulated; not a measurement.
{"formula": "Sr4SeS3", "space_group": "C2/m", "property": "large polarons", "method": {"name": "r²SCAN+rVV10, by Fröhlich's model and Feynman's solution of it, from the band masses, the Born charges and the vibrations at Γ, with the response to a field in r²SCAN", "program": "dft", "known_error": "In our tests on six simple semiconductors and halides, the electrons' coupling lay within 20% of the value that follows from measurements in five (listed by Devreese, arXiv:cond-mat/0004497) and was half of it in CuCl (whose measured phonon we took from memory), and holes, edges of d or f bands and compounds of Pb, Bi or Po weren't tested."}, "notes": ["Spin–orbit coupling is left out. Where an edge is made of the levels of Se, other than s levels, it can change that carrier's mass severalfold, and the other values change with the mass.", "Masses are in electron masses, at the polar phonons' energy from each band edge, and α is the Fröhlich coupling. The model leaves out short-range forces, which can trap a carrier whatever its α.", "Here k is in the reciprocal vectors of the cell that is given.", "The remaining notes are on the crystal's structure and ground state.", "The gap in r²SCAN+rVV10 is typically 20 to 30% too narrow, by our tests."], "values": {"electron_frohlich_coupling": null, "electron_polaron_binding_meV": null, "electron_polaron_mass_m_e": null, "hole_frohlich_coupling": 2.29, "hole_polaron_binding_meV": 79, "hole_polaron_mass_m_e": 1.3, "mean_longitudinal_polar_phonon_meV": 33}, "structure": {"cell": {"a": 14.241, "b": 4.293, "c": 7.44, "beta": 100.04}, "sites": [["Sr", "4i", 0.1255, 0, 0.3804], ["Sr", "4i", 0.3714, 0, 0.129], ["Se", "2a", 0, 0, 0], ["S", "2d", 0, 0.5, 0.5], ["S", "4i", 0.2514, 0, 0.7491]], "relaxed_in": "r²SCAN+rVV10", "starting_structure": "a calculated one from the Materials Project"}, "ground_state": {"method": "r²SCAN+rVV10", "program": "dft", "energy_above_hull_meV_per_atom": 5, "magnetic_order": "none"}, "notes_on_the_results": {"notes": ["ε∞ is 4.41 and ε₀ is 10.2, and 1/ε∞ − 1/ε₀, as a mean over directions, is 0.129. The longitudinal polar modes that screen most lie at about 34 meV.", "Electrons, at the zone-boundary point k = (0.5, 0.5, −0.5): the conductivity mass is 0.41, and α uses ⟨√m⟩² = 0.45. Summed over the polar modes, α is 1.75, and with a mean phonon of 33 meV the length √(ħ/2mω) is 16.0 Å. The polaron is bound by 59.7 meV, and its mass is 0.59. With the band's anisotropy, the coupling adds to the polaron's mass, to first order, as α = 1.95 would in a round band. By direction and band, the masses run from about 0.30 to 1.2 or more, so one mass stands for them only roughly. None of these numbers for the electrons counts as a value, since in r²SCAN+rVV10 another valley at the zone-boundary point k = (1, 0, 0), or a flat stretch of the band, lies within 0.05 eV of their edge, and the model leaves that out.", "Holes, at Γ: the conductivity mass is 0.81, and α uses ⟨√m⟩² = 0.77, over 2 bands. Summed over the polar modes, α is 2.29, and with a mean phonon of 33 meV the length √(ħ/2mω) is 12.2 Å. The polaron is bound by 78.8 meV, and its mass is 1.3. With the band's anisotropy, the coupling adds to the polaron's mass, to first order, as α = 2.53 would in a round band. The bands' mixing, which is left out, would make the polaron heavier. By direction and band, the masses run from about 0.30 to 1.7 or more, so one mass stands for them only roughly.", "Each band within 0.12 eV of an edge is calculated out to 0.4 Å⁻¹ from it, and interpolated smoothly between the calculated directions. The conductivity mass is from the carriers' mean squared speed in those bands, by Boltzmann's weights. Their kT is set to two fifths of the phonons' energy, so that a parabolic band's current would be carried at that energy.", "For the coupling and the range of masses, a band is taken as a parabola in each direction, which understates α and the polaron's mass where it flattens further out. Where it doesn't reach the phonons' energy, the parabola is fitted where it comes nearest to that, and is rough. In the coupling, a split-off band counts by its Boltzmann factor at 300 K, or is left out if it's over 0.04 eV away and flat in some direction. A polaron's mass is the conductivity mass times the factor that Feynman's whole solution gives for the ellipsoid that best fits its band."]}, "run_times": {"this_property": ["r²SCAN+rVV10 finite-difference Γ-point phonons with their ground state (8 atoms, 48 k-points): 5 s on one H100 GPU.", "r²SCAN DFPT permittivity and Born charges with their ground state (8 atoms, 48 k-points, further k-points of its own for the field's response): 79 s on 4 vCPUs (Intel Xeon Platinum 8488C).", "r²SCAN+rVV10 single point with band energies, 2 runs (8 atoms, 48 k-points): 7 s (bands at 189 k-points) and 8 s (bands at 105 k-points) on 16 vCPUs (AMD EPYC).", "r²SCAN+rVV10 single point with band energies, 2 runs (8 atoms, 48 k-points, bands at 5 k-points): 12 to 21 s each on 4 vCPUs (Intel Xeon).", "Together these used 11 vCPU-minutes and 5 s of an H100."]}}